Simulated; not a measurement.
{"formula": "YMg14Cu", "space_group": "P-6m2", "property": "relaxed structure and formation energy", "method": {"name": "r²SCAN", "program": "dft", "known_error": "On alloys and other crystals with few anions or none in our tests, it missed measured formation enthalpies by 0.05 eV per atom and volumes by 1.5% on average. Its competing phases and elements may have used any of our builds. Put on one zero, their energies agreed within 0.13 meV per atom in nine of ten, but about one magnetic run in fifty ended in another state."}, "notes": ["A learned potential took the relaxation's first steps, and DFT finished it. No distortion of lower symmetry was looked for, except any that an order of spins or orbitals brings, so the crystal may be unstable against one.", "The hull is built from a list of measured and predicted phases of these elements, in the same method. Most of those were relaxed by a learned potential and then loosely by DFT, which in a few left the potential's cell as it was.", "In our tests the cohesive energies of 22 transition metals missed by 0.4 eV per atom on average, and a compound carries its elements' errors in proportion.", "The states at the Fermi level are averaged over about 0.1 eV.", "A label such as Mg1 counts that element's sites, in the structure's order.", "The formation energy is relative to hcp Y (ferromagnetic in r²SCAN, unlike the real metal; the moments lower that metal by about 40 meV per Y atom), hcp Mg and fcc Cu.", "The relaxed crystal is itself among the listed phases, one from the Materials Project."], "values": {"formation_energy_eV_per_atom": 0.028, "energy_above_hull_meV_per_atom": 75, "cohesive_energy_eV_per_atom": 1.97, "band_gap_eV": 0.0, "states_at_fermi_level_per_eV_per_atom": 0.44, "unenhanced_sommerfeld_coefficient_mJ_per_K2_per_mol_of_atoms": 1.03, "density_g_per_cm3": 2.27, "volume_Å3_per_atom": 22.48, "magnetic_order": "none", "dimensions_of_bonding": 3, "is_polar": false, "nearest_neighbours_Å": {"Mg–Cu": 2.98, "Mg–Mg": 3.04, "Y–Mg": 3.2}, "neighbours": {"Y": "12 Mg (6 at 3.20 and 6 at 3.23 Å) [anticuboctahedron]", "Mg1": "12 Mg (3 at 3.08, 6 at 3.21 and 3 at 3.22 Å) [anticuboctahedron]", "Mg2": "10 Mg at 3.06 to 3.34 Å and 2 Y at 3.20 Å [anticuboctahedron]", "Mg3": "10 Mg at 3.04 to 3.28 Å and 2 Cu at 3.20 Å [anticuboctahedron]", "Mg4": "1 Cu at 2.98 Å, 10 Mg at 3.04 to 3.29 Å and 1 Y at 3.23 Å [anticuboctahedron]", "Cu": "12 Mg (6 at 2.98 and 6 at 3.20 Å) [anticuboctahedron]"}, "lowest_mixture_of_other_formulas": [{"formula": "Mg", "share_of_atoms": 0.675}, {"formula": "Y5Mg16Cu5", "space_group": "Cmcm", "share_of_atoms": 0.325, "formation_energy_eV_per_atom": -0.143, "structure_is_from": "the Materials Project"}], "energy_above_that_mixture_meV_per_atom": 75}, "structure": {"cell": {"a": 6.398, "c": 10.146}, "sites": [["Y", "1a", 0, 0, 0], ["Mg", "2h", "1/3", "2/3", 0.2374], ["Mg", "3j", 0.5072, 0.4928, 0], ["Mg", "3k", 0.4959, 0.5041, 0.5], ["Mg", "6n", 0.838, 0.162, 0.2651], ["Cu", "1b", 0, 0, 0.5]], "relaxed_in": "r²SCAN", "before_relaxation": {"source": "a calculated one from the Alexandria database", "space_group": "P-6m2", "cell": {"a": 6.419, "c": 10.184}, "sites": [["Y", "1a", 0, 0, 0], ["Mg", "2h", "1/3", "2/3", 0.2373], ["Mg", "3j", 0.5069, 0.4931, 0], ["Mg", "3k", 0.4961, 0.5039, 0.5], ["Mg", "6n", 0.8377, 0.1623, 0.2635], ["Cu", "1b", 0, 0, 0.5]]}}, "notes_on_the_results": {"notes": ["Another structure of this formula, one from the Materials Project in space group Amm2, lies 11 meV per atom below the crystal. That structure has a formation energy of 0.017 eV per atom and 22.5 Å³ per atom, and is listed with 16 atoms in its primitive cell. On its own mesh of k-points, that structure's gap is zero in r²SCAN.", "No lower state came from starting with parallel or opposed spins."]}, "run_times": {"relaxation_and_ground_state": ["The learned potential PET-MAD, first guess at the structure, which DFT may not use (16 atoms): 17 s on 4 vCPUs (AMD EPYC).", "r²SCAN single point, 4 runs (16 atoms): from 11 s (144 k-points, light settings) to 41 s (144 k-points, spin-polarised, light settings) on 4 vCPUs (Intel Xeon), summing to 1.7 min.", "r²SCAN single point, 4 runs: from 16 s (16 atoms, 847 k-points) to 64 s (32 atoms, 72 k-points, spin-polarised, light settings) on 16 vCPUs (Intel Xeon), summing to 2.8 min.", "r²SCAN relaxation, 2 runs (16 atoms, 4 steps): 17 s (144 k-points) and 37 s (847 k-points) on 16 vCPUs (Intel Xeon).", "r²SCAN single point with band energies (16 atoms, 144 k-points, bands at 88 k-points): 24 s on 16 vCPUs (Intel Xeon).", "Together these used 74 vCPU-minutes."]}}